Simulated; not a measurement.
{"formula": "LiTlZrCl6", "space_group": "P-31c", "property": "Bader charges", "method": {"name": "r²SCAN+rVV10, with Bader's analysis of the density", "program": "our DFT code", "known_error": "In our tests on over 100 crystals, our DFT code's and VASP's mean charges of an element differed by 0.01 e in the median, and by about 0.3 e at most, in perchlorates, where our DFT code's match a calculation with all the electrons."}, "notes": ["A Bader charge is not an oxidation state: in a salt it's usually smaller, and in an alloy it also counts how the atoms share the space.", "Our own script averages the atoms' charges, and gives any maximum of the density on a bond between two like atoms of a non-metal or metalloid to those atoms.", "The values leave out spin–orbit coupling.", "The remaining notes are on the crystal's structure and ground state.", "The gap of a halide in r²SCAN+rVV10 is typically 25 to 35% too narrow, by our tests."], "values": {"mean_charges_e": {"Li": 0.91, "Tl": 0.8, "Zr": 2.46, "Cl": -0.7}, "mean_basin_volumes_Å3": {"Li": 3.6, "Tl": 32.3, "Zr": 11.7, "Cl": 32.8}}, "structure": {"cell": {"a": 6.547, "c": 13.529}, "sites": [["Li", "2c", "1/3", "2/3", 0.25], ["Tl", "2b", 0, 0, 0], ["Zr", "2d", "2/3", "1/3", 0.25], ["Cl", "12i", 0.0078, 0.3799, 0.6437]], "relaxed_in": "r²SCAN+rVV10", "starting_structure": "a calculated one from the Alexandria database"}, "ground_state": {"method": "r²SCAN+rVV10", "program": "our DFT code", "energy_above_hull_meV_per_atom": 31, "magnetic_order": "none"}, "notes_on_the_results": {"notes": ["The basins leave out 3% of the cell, where the density is under 0.001 electrons per bohr³."]}, "run_times": {"this_property": ["Our DFT code, r²SCAN+rVV10 single point with Bader charges (18 atoms, 108 k-points): 12 s on 16 vCPUs (Intel Xeon)."]}}